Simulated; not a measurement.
{"formula": "PbCdZnO4", "space_group": "Imma", "property": "spin–orbit splittings at the band edges", "method": {"name": "r²SCAN with spin–orbit coupling", "program": "dft", "known_error": "In our tests on 11 semiconductors with no atom heavier than tellurium, r²SCAN's split-off energies were typically 5% under the measured ones (in Carrier and Wei, arXiv:cond-mat/0403409), while its gaps are usually too narrow, and its spin splittings have had only one test against measurement (Sakano et al., arXiv:1205.3005)."}, "notes": ["The bands, and so the gap, were made self-consistent with spin–orbit coupling, with no atom moved.", "The crystal has an inversion, which with time reversal keeps every level twofold, so no band's spins are split.", "The remaining notes are on the crystal's structure and ground state.", "The gap of an oxide of Zn, Cd, In or tetravalent Sn in r²SCAN is often half the real one."], "values": {"r²SCAN_gap_without_the_coupling_eV": 0.22, "r²SCAN_gap_with_the_coupling_eV": 0.24, "valence_top_at": "Γ", "conduction_bottom_at": "Γ", "valence_spin_splitting_meV": 0, "valence_spin_splitting_coefficient_α_eV_Å": 0, "conduction_spin_splitting_meV": 0, "conduction_spin_splitting_coefficient_α_eV_Å": 0}, "structure": {"cell": {"a": 6.284, "b": 6.617, "c": 9.07}, "sites": [["Pb", "4a", 0, 0, 0], ["Cd", "4c", 0.25, 0.25, 0.25], ["Zn", "4e", 0, 0.25, 0.642], ["O", "8h", 0, 0, 0.236], ["O", "8i", 0.2405, 0.25, 0.995]], "relaxed_in": "r²SCAN", "starting_structure": "a calculated one from the Alexandria database"}, "ground_state": {"method": "r²SCAN", "program": "dft", "energy_above_hull_meV_per_atom": 58, "magnetic_order": "none"}, "notes_on_the_results": {"notes": ["Without the coupling, neither edge is a threefold level that lies clear of the other bands, so no split-off energy is given."]}, "run_times": {"this_property": ["r²SCAN+SOC single point with band energies (14 atoms, 72 k-points, with a search for the band edges over many further k-points): 22 s on 16 vCPUs (Intel Xeon)."]}}